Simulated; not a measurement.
{"formula": "LiMoP2O7", "space_group": "P2_1", "property": "relaxed structure and formation energy", "method": {"name": "r²SCAN+U (U = 2.7 eV on Mo)", "program": "dft", "known_error": "On oxides and halides with a U in our tests, it missed measured formation enthalpies by 0.03 eV per atom and volumes by 1% on average. Its competing phases and elements may have used any of our builds. Put on one zero, their energies agreed within 0.13 meV per atom in nine of ten, but about one magnetic run in fifty ended in another state."}, "notes": ["The hull is built from a list of measured and predicted phases of these elements, in the same method. Most of those were relaxed by a learned potential and then loosely by DFT, which in a few left the potential's cell as it was.", "The energies of the metals with a U, and of O₂, F₂ and Cl₂, each have a shift that is fitted to measured formation enthalpies.", "A label such as P1 counts that element's sites, in the structure's order.", "The formation energy is relative to bcc Li, Mo's fitted energy, black P (measured enthalpies usually start from red P or else from white P, which lies higher) and O₂'s fitted energy.", "The gap in r²SCAN+U may be too narrow, but a U on Mo or W can also open a gap in a crystal that is really a metal.", "r²SCAN+U can choose the wrong magnetic order, or give one to a crystal that really has none."], "caution": "Some of these results are doubtful; see the notes after them.", "structure": {"cell": {"a": 4.908, "b": 8.441, "c": 7.082, "beta": 109.04}, "sites": [["Li", "2a", 0.1858, 0, 0.1679], ["Mo", "2a", 0.2105, 0.6446, 0.225], ["P", "2a", 0.2074, 0.9315, 0.5795], ["P", "2a", 0.406, 0.3229, 0.034], ["O", "2a", 0.0582, 0.4617, 0.3636], ["O", "2a", 0.1388, 0.8487, 0.379], ["O", "2a", 0.2099, 0.1784, 0.9943], ["O", "2a", 0.237, 0.4773, 0.0093], ["O", "2a", 0.3808, 0.0811, 0.5831], ["O", "2a", 0.391, 0.826, 0.0883], ["O", "2a", 0.4054, 0.8046, 0.7361]], "relaxed_in": "r²SCAN+U (U = 2.7 eV on Mo)", "before_relaxation": {"source": "a measured one from the Crystallography Open Database", "space_group": "P2_1", "cell": {"a": 4.898, "b": 8.392, "c": 7.034, "beta": 109.33}, "sites": [["Li", "2a", 0.203, 0, 0.179], ["Mo", "2a", 0.2127, 0.636, 0.2258], ["P", "2a", 0.2063, 0.9211, 0.5806], ["P", "2a", 0.403, 0.3166, 0.0289], ["O", "2a", 0.0539, 0.456, 0.3608], ["O", "2a", 0.1328, 0.8367, 0.3807], ["O", "2a", 0.2025, 0.1735, 0.9923], ["O", "2a", 0.2403, 0.4736, 0.0069], ["O", "2a", 0.3828, 0.0691, 0.5774], ["O", "2a", 0.3985, 0.8182, 0.0963], ["O", "2a", 0.4033, 0.7953, 0.7393]]}}, "values": {"formation_energy_eV_per_atom": -2.456, "energy_above_hull_meV_per_atom": 0, "band_gap_eV": 4.26, "gap_is_direct": false, "least_direct_gap_eV": 4.3, "density_g_per_cm3": 3.32, "volume_Å3_per_atom": 12.61, "magnetic_order": "ferromagnetic", "kind_of_order_is_decided_in_this_method": false, "net_moment_μB_per_formula_unit": 3.0, "dimensions_of_bonding": 3, "is_polar": true, "nearest_neighbours_Å": {"P–O": 1.51, "Li–O": 1.96, "Mo–O": 2.09}, "neighbours": {"Li": "4 O at 1.96 to 2.05 Å [LiO₄, with angles of 86 to 169°]", "Mo": "6 O at 2.09 to 2.16 Å [MoO₆ octahedron, angles 79 to 102°]", "P1 and P2": "4 O at 1.51 to 1.62 Å", "O1 and O5": "1 P at 1.51 to 1.52 Å and 1 Mo at 2.09 Å (P–O–Mo 130 to 136°)", "O2, O3, O4 and O6": "1 P at 1.52 Å, 1 Li at 1.96 to 2.05 Å and 1 Mo at 2.12 to 2.16 Å", "O7": "2 P at 1.60 and 1.62 Å (131° apart)"}, "shortest_distances_of_other_pairs_Å": {"Li–Mo": 3.02}, "lowest_mixture_of_other_formulas": [{"formula": "MoPO4", "space_group": "Cmcm", "share_of_atoms": 0.545, "formation_energy_eV_per_atom": -2.339, "structure_is_by_analogy": true}, {"formula": "LiPO3", "space_group": "P2/c", "share_of_atoms": 0.455, "formation_energy_eV_per_atom": -2.547}], "energy_above_that_mixture_meV_per_atom": -22}, "measured": ["Measured at 294 K: a = 4.898 Å, b = 8.392 Å, c = 7.034 Å and β = 109.33° (Acta Crystallographica C 52, 1593, 1996; COD 2005114). The relaxed volume is 1.7% larger. In the measured cell, the relaxed fractional coordinates put every atom within 0.12 Å of its measured place.", "Measured: volume 12.40 Å³/atom (diffraction)."], "notes_on_the_results": {"notes": ["DFT reaches this structure both by itself and after a learned potential has taken the relaxation's first steps. No distortion of lower symmetry was looked for, except any that an order of spins or orbitals brings, so the crystal may be unstable against one.", "Another state ties with parallel spins, which are shown by convention.", "The lowest orders that were compared lie within 1 meV per magnetic atom of each other, so in this method the crystal would order only below about 10 K, if at all, unless other pairs of spins couple more strongly.", "Through its 4 O, Li shares edges with 2 Mo, and corners with 4 P. Through its 6 O, Mo shares edges with 2 Li, and corners with 6 P. Through its 4 O, P1 shares corners with 1 Li, 3 Mo and 1 P (P–O–P 131°). Through its 4 O, P2 shares corners with 3 Li, 3 Mo and 1 P (P–O–P 131°).", "Another structure of this formula, one from the Materials Project in space group C2/c, lies 2 meV per atom above the crystal, which counts as a tie, and its volume is about 7% smaller.", "The magnetic order is undecided, since the lowest states are too close to rank with confidence.", "The gap depends on the order: in r²SCAN+U and on the same k-points, another state, with opposed spins and no net moment, has a gap that is 0.19 eV wider.", "Occupations of the d shells' natural orbitals, out of 1 for each spin, with U = 2.7 eV on Mo: Mo, majority 0.99, 0.98 × 2, 0.26 × 2 and minority 0.23, 0.22, 0.09, 0.08, 0.07.", "The band gap is indirect, from the zone-boundary point k = (0.5, 0, −0.5) to a point near k = (0.3, 0, 0.2). Both edges of the gap belong to the majority spin. The least direct gap within one spin lies at a point near k = (0.32, 0.01, 0.22). Here k is in the reciprocal axes of the conventional cell."]}, "run_times": {"relaxation_and_ground_state": ["The learned potential PET-MAD, first guess at the structure, which DFT may not use (22 atoms): 18 s on 4 vCPUs (AMD EPYC).", "r²SCAN+U single point, 7 runs (22 atoms, 40 k-points): from 23 s (light settings) to 32 s (spin-polarised, light settings) on 4 vCPUs (AMD EPYC), summing to 3.0 min.", "r²SCAN+U single point, 14 runs (spin-polarised): from 11 s (44 atoms, 20 k-points, light settings) to 67 s (44 atoms, 72 k-points) on 16 vCPUs, summing to 5.0 min.", "r²SCAN+U relaxation, 2 runs (22 atoms, spin-polarised): 26 s (24 k-points, 6 steps) and 31 s (40 k-points, 9 steps) on 16 vCPUs (AMD EPYC).", "r²SCAN+U single point with band energies, 3 runs (22 atoms, 144 k-points, spin-polarised): from 31 s (bands at 9 k-points) to 61 s (bands at 88 k-points) on 16 vCPUs (AMD EPYC), summing to 2.1 min.", "Together these used 2.4 vCPU-hours."]}}